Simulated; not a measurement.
{"film": "amorphous In–Ga–Zn oxide (In:Ga:Zn = 3:2:1)", "defect": "one added F", "series": "Added F atoms in amorphous In–Ga–Zn oxide (In:Ga:Zn = 3:2:1), from site to site", "method": "Plane-wave PAW DFT in our DFT code, at the one k-point (¼, ¼, ¼) and at the film's own fixed lattice. r²SCAN found the structures, with the middle of a smooth cutoff at 330 eV in the searches and then at 540 eV. HSE06, DD-PBE0 and HISS are single points at those structures, at 510 eV. DD-PBE0 has 1/ε∞ = 0.267 of exact exchange, by the film's calculated ε∞, and HISS is a double range-separated hybrid. An even number of electrons was relaxed without spin, and then tested for a lower magnetic state in r²SCAN, but not in the hybrids. \"HSE06, relaxed\" is no single point, but has each structure converged again in HSE06. At each charge DFT relaxed starting structures about the site. Where a first round of those gave a form of the wanted sort, with an even number of electrons, a learned potential proposed more. The lowest form of that sort was taken, which needn't be the lowest in the cell. Where hops were searched, it then settled, step by step, into any lower minimum that it reaches with its charge kept, either over less than 0.2 eV or, if that minimum is no hop away, by a way no higher than its lowest hop. The film wasn't annealed about it. Only the ion F⁻ was searched, between the film's atoms or in the place of an O that it pushes out. The first starts lay within about 3.5 Å of the chosen O, and were followed wherever they relaxed to. A formation energy has the Fermi level at the same method's conduction edge, counts F from ½F₂ at rest, and has Kumagai and Oba's correction for a charge's images. The edges are from a 2×2×2 mesh through Γ. Electrons that spread over more than a quarter of the atoms are the band's, and give no value. Atoms' charges and spins, lengths and harmonic wavenumbers are r²SCAN's, the last with all but the defect's own atoms held. A free energy adds the ideal gases, those atoms' modes and an O₂'s spin states, less the chosen O's three modes for each O of the film that those atoms include or replace, and no other change in the film's vibrations or edges. To see whether the glass itself had relaxed, each of r²SCAN's forms was undone and relaxed, which can miss a gain. A form one hop away wasn't, and may include one. It's the end of a hop that was recorded, and others may end lower. In, Ga and Zn count as bonded to O, F or N within 2.65, 2.35 and 2.5 Å, and to Cl within 0.35 more. Two anions are bonded within 2.1 Å, or 2.3 with Cl. A metal's count of O leaves out an added O₂. Its bond to O is broken or made if it passes that length by 0.15 Å on both sides. Coordinates are in Å from the middle of the defect's anions, or from the O that has most of a lone hole, as are a form's distances to the chosen site and to other forms. The film's change leaves out any atom that is added or taken out, with its bonds.", "film's_making": "The film is modelled by 8 cubic, periodic and stoichiometric cells of 174 atoms, with no surface and no hydrogen of their own. A learned potential cooled each from a melt, at 10 K/ps from 1,900 to 700 K, at no pressure. r²SCAN relaxed the cells to zero pressure, though a cube keeps a shear stress of about 1 GPa, and aged them: it put a vacancy (neutral, and +2) or a proton at each O, or a hydride beside each metal atom, relaxed, undid that and relaxed again, and kept any form that was over 0.04 eV lower with no O–O or metal–metal bond. A wider search can still find lower ones. A sputtered or ALD film isn't made so, and its structure may differ.", "known_errors": "At 30 sites of ten such defects in three compositions, r²SCAN's search was repeated with up to twice the starts and other random shakes. Of their 55 forms, 51 kept their energy within 0.05 eV. The other four differed by 0.3 to 0.5 eV (20 to 35% of r²SCAN's mean gap), two each way, so a search can miss a lower form. In cells four times as large, relaxed again in r²SCAN at the lower cutoff and with no new search, 55 formation energies moved by 0.13 eV, and 39 levels by 0.12 (root mean squares; both about 9% of that gap). Those of charged added O, of two holes and of two trapped electrons moved by up to 0.5. At the same structures, 16 r²SCAN levels differed in VASP by 0.04 eV, and 47 formation energies by 0.08 (root mean squares; 3 and 6% of that gap).", "lab_check": "No energy or level of this defect in an amorphous film was compared with a measurement, so those and their trends with composition are unchecked. In crystals, the enthalpies of making ZnF₂ and GaF₃ from their metals' oxides and F₂, with O₂ given off, were compared with measured ones, at 298 K and with r²SCAN's harmonic modes. HSE06's were 2.5% off (0.05 eV for each F; a root mean square), within our bar of 0.2 eV, r²SCAN's and DD-PBE0's 3%, and HISS's 6%. HSE06's gap of amorphous InGaZnO₄ is 21% under measured ones, and DD-PBE0's and HISS's are 8 to 9% over.", "cell": {"atoms": "In36 Ga24 Zn12 O102", "side_Å": 12.98, "film's_density_g/cm³": 6.15}, "site": "cell 5, site 73, an O that was chosen at random, apart from its cell's others", "cell's_gap_eV": {"r²SCAN": 1.36, "HSE06": 2.47, "DD-PBE0": 3.33, "HISS": 3.4, "HSE06, relaxed": 2.52}, "calculated_static_permittivity_in_the_correction": 14.0, "charges": [{"charge": "−1", "starting_structures": "45", "it_is": "a fluoride ion", "its_anions": [{"atom": "F", "its_metals_(and_how_many_O_each_has)": "In at 2.14 Å (6 O), In at 2.26 Å (5 O), Ga at 2.31 Å (4 O)", "Bader_charge_e": -0.8}], "from_the_chosen_site_Å": 4.08, "film's_change": {"furthest_move": "O by 0.56 Å", "move_over_0.5_Å": "1 O", "bonds_broken": "1 In–O and 1 Ga–O", "bonds_made": "1 In–O and 1 Ga–O"}, "atoms_within_3.5_Å_xyz": "F 0.00 0.00 0.00; In 0.93 -1.20 1.51; In 0.08 -1.44 -1.74; Ga -2.17 -0.58 0.53; O -1.94 -0.92 -1.35; O 1.87 -1.68 -0.54; O 0.94 0.73 2.33; O 0.87 0.46 -2.43; O -1.20 -1.92 1.32; O -2.09 1.19 1.28; O 0.48 2.72 -0.06; Ga 1.62 2.04 1.21; In 2.96 0.00 -1.30; In 0.13 2.56 -2.27; O 3.04 1.60 0.09", "its_own_atoms'_wavenumbers_cm⁻¹": [384, 332, 255], "formation_energy_eV": {"r²SCAN": -2.6, "HSE06": -2.45, "DD-PBE0": -2.84, "HISS": -3.01, "HSE06, relaxed": -2.48}, "of_which_the_images'_correction_in_r²SCAN_eV": 0.06, "to_add_for_a_free_energy_eV": {"against": "1 bar of F₂", "100 °C": 0.34, "250 °C": 0.47}}], "note_on_the_runs": "A run of rough relaxations has up to four, with the time of all and the steps of the longest.", "run_times": ["rough r²SCAN relaxations of a search, in our DFT code, 14 runs (174 to 175 atoms): 57 to 2,148 s each on 4 vCPUs (AMD EPYC, Intel Xeon).", "relaxations with a learned potential, and not DFT (175 atoms): 7 s on one shared H100.", "r²SCAN relaxation and single point, in our DFT code, 3 runs (174 to 175 atoms): 168 to 406 s each on 8 vCPUs (AMD EPYC, Intel Xeon).", "single points in HSE06, DD-PBE0, HISS, with the search for lower states, in our DFT code, 2 runs (174 to 175 atoms): 41 to 61 s each on one H100.", "HSE06 relaxation and single point, in our DFT code, 2 runs (174 to 175 atoms): 25 to 29 s each on one H100.", "r²SCAN force constants by finite differences, in our DFT code, 2 runs (174 to 175 atoms): 215 to 421 s each on 8 vCPUs (AMD EPYC, Intel Xeon).", "the molecule F₂ in each method, with its modes, in our DFT code (2 atoms): 270 s on 8 vCPUs (AMD EPYC).", "single points in r²SCAN, HSE06, DD-PBE0, HISS, with the search for lower states, in our DFT code (174 atoms): 139 s on one H100.", "single points in HSE06, with the search for lower states, in our DFT code (174 atoms): 41 s on one H100."]}